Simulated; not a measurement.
{"formula": "Rb2NpF6", "space_group": "P-31m", "property": "magnetic ground state among collinear orders", "method": {"name": "r²SCAN+U (U = 1 eV on Np)", "program": "dft", "known_error": "Our tests don't give its error for the magnetic order of a compound of Np or Pu, and it can choose the wrong order, or give one to a crystal that really has none."}, "notes": ["The moments are spins alone, and a site's is that within a sphere whose radius is about 0.4 of its atom's shortest bond.", "The values with spin–orbit coupling rest on a further run, with no atom moved and the spins started along c. All the others leave it out. A small change in an actinide's spin doesn't show that the coupling matters little.", "The moments on neptunium are the spins alone, without the orbital moment, which opposes the spin and is usually as large or larger. The real moments on neptunium, and their order, may be quite different, or they may vanish.", "With spin–orbit coupling a gap in r²SCAN+U is usually too narrow, so it needn't be nearer the real one than the gap without."], "caution": "Some of these results are doubtful; see the notes after them.", "structure": {"cell": {"a": 6.624, "c": 5.193}, "sites": [["Rb", "2c", "1/3", "2/3", 0], ["Np", "1b", 0, 0, 0.5], ["F", "6k", 0.2728, 0, 0.2659]], "relaxed_in": "r²SCAN+U (U = 1 eV on Np)", "starting_structure": "a calculated one from the Alexandria database"}, "values": {"magnetic_order": "ferromagnetic", "kind_of_order_is_decided_in_this_method": false, "net_moment_μB_per_formula_unit": 3.0, "magnetisation_T": 0.18, "site_moments_μB": {"Np": 2.58}, "with_spin_orbit": {"sizes_of_spin_moments_μB": {"Np": 2.46}, "net_spin_moment_μB_per_formula_unit": 2.87}, "without_it_on_the_same_k_points": {"sizes_of_spin_moments_μB": {"Np": 2.58}, "net_spin_moment_μB_per_formula_unit": 3.0}, "list_of_orders": [{"order": "parallel spins", "energy_meV_per_magnetic_atom": 0}, {"order": "spins opposed in all of the Np–Np pairs at 5.19 Å and none at 6.62 Å", "energy_meV_per_magnetic_atom": 0.0}, {"order": "spins opposed in none of the Np–Np pairs at 5.19 Å and 2/3 at 6.62 Å", "energy_meV_per_magnetic_atom": 0.0}, {"order": "spins opposed in all of the Np–Np pairs at 5.19 Å and 2/3 at 6.62 Å", "energy_meV_per_magnetic_atom": 0.1}]}, "ground_state": {"method": "r²SCAN+U", "program": "dft", "energy_above_hull_meV_per_atom": 54}, "notes_on_the_results": {"notes": ["By their coarse meshes of k-points, the list's energies can be several meV off.", "The lowest orders that were compared lie within 1 meV per magnetic atom of each other, so in this method the crystal would order only below about 10 K, if at all, unless other pairs of spins couple more strongly.", "The crystal lies 54 meV per atom above another structure of this formula, one built by analogy with a form of Rb₂UF₆, in space group Cmcm.", "The magnetic order is undecided, since the lowest states are too close to rank with confidence. One of them has opposed spins and no net moment, and the values are for another.", "This is the lowest state found from five collinear starts. The list's distances and energies, per Np, are from rougher runs with fewer k-points, on the structure relaxed from parallel spins. With the full k-points, and relaxed only where that promised a gain, the best other state lies within 0.1 meV per Np of it. The list leaves out the state without moments, which lies at +2693.", "The electrons with a U may settle in several states, and this is the lowest that a search found in this cell. A run that starts from free atoms' orbitals, with high parallel spins, ends instead in a metal. That lies 105 meV per atom above the lowest state that a search of the orbitals finds, with both on a starting guess that a learned potential had relaxed and DFT hadn't."]}}